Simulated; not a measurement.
{"formula": "NiCuGa6", "space_group": "Cmmm", "property": "electric field gradients and quadrupole couplings", "method": {"name": "r²SCAN", "program": "our DFT code", "known_error": "In our tests on 74 crystals, 83 quadrupole couplings of various elements lay typically 10% from the measured ones, and within 25% four times in five, though small ones can be far off."}, "notes": ["The gradients are for atoms at rest. Vzz is the tensor's principal value of largest size. A coupling is the size of eQVzz/h, for the isotope's tabulated quadrupole moment Q (Stone, IAEA, INDC(NDS)-0833, 2021). A site's number counts its element's sites in the structure's order.", "The gradient at Ni is less sure than the known error says. In our repeats of gradients over 0.3 × 10²¹ V/m² that passed our other checks, our DFT code's and VASP's sizes differed by over a quarter at 17 of 48 sites of Ni and 12 of 44 of Ir, against 4% of all others."], "caution": "Some of these results are doubtful; see the notes after them.", "values": {"sites": {"Ni": {"Vzz_1e21_V_per_m2": -1.14, "asymmetry": 0.49, "isotope": "61Ni", "quadrupole_coupling_size_MHz": 4.45, "highest_NQR_line_MHz": 2.31}, "Cu": {"Vzz_1e21_V_per_m2": 1.53, "asymmetry": 0.4, "Vzz_axis": "along a", "isotope": "63Cu", "quadrupole_coupling_size_MHz": 8.14, "highest_NQR_line_MHz": 4.18}, "Ga1": {"Vzz_1e21_V_per_m2": 14.4, "asymmetry": 0.46, "isotope": "69Ga", "quadrupole_coupling_size_MHz": 59.6, "highest_NQR_line_MHz": 30.8}, "Ga2": {"Vzz_1e21_V_per_m2": -4.53, "asymmetry": 0.2, "isotope": "69Ga", "quadrupole_coupling_size_MHz": 18.7, "highest_NQR_line_MHz": 9.42}}}, "structure": {"cell": {"a": 4.06, "b": 11.619, "c": 5.453}, "sites": [["Ni", "2a", 0, 0, 0], ["Cu", "2d", 0, 0, 0.5], ["Ga", "4l", 0, 0.5, 0.2422], ["Ga", "8n", 0, 0.1828, 0.246]], "relaxed_in": "r²SCAN", "starting_structure": "a calculated one from the Alexandria database"}, "ground_state": {"method": "r²SCAN", "program": "our DFT code", "energy_above_hull_meV_per_atom": 57, "magnetic_order": "none"}, "notes_on_the_results": {"notes": ["By Löwdin's projections, Cu's d orbitals hold 9.67 electrons, and dxy + dx²−y² − (dxz + dyz)/2 − dz² is +0.02, with z along the axis of Vzz. These counts move charge from anions to cations, so they compare only between sites with like neighbours, and to about 0.03 electron. A positive imbalance makes Vzz more positive, but uneven p orbitals, which aren't counted, often outweigh it.", "At Ni, Ga1 and Ga2, a coarser mesh of k-points may change the gradient by up to a quarter, or by 0.04 × 10²¹ V/m² where it is small.", "The remaining notes are on the crystal's structure and ground state.", "The crystal's relaxation began in space group C2/m with 8 atoms in the primitive cell, and ended within 0.03 Å of the higher symmetry of space group Cmmm."]}, "run_times": {"this_property": ["Our DFT code, r²SCAN single point with electric field gradients, 2 runs (8 atoms): 19 s (1,536 k-points) and 27 s (2,940 k-points) on 16 vCPUs (AMD EPYC).", "Our DFT code, r²SCAN single point (8 atoms, 756 k-points): 44 s on 4 vCPUs (Intel Xeon).", "Together these used 15 vCPU-minutes."]}}